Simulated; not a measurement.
{"formula": "BaCa4Rh", "space_group": "C2/c", "property": "relaxed structure and formation energy", "method": {"name": "r²SCAN", "program": "dft", "known_error": "On alloys and other crystals with few anions or none in our tests, it missed measured formation enthalpies by 0.05 eV per atom and volumes by 1.5% on average. Its competing phases and elements may have used any of our builds. Put on one zero, their energies agreed within 0.13 meV per atom in nine of ten, but about one magnetic run in fifty ended in another state."}, "notes": ["A learned potential took the relaxation's first steps, and DFT finished it. No distortion of lower symmetry was looked for, except any that an order of spins or orbitals brings, so the crystal may be unstable against one.", "The hull is built from a list of measured and predicted phases of these elements, in the same method. Most of those were relaxed by a learned potential and then loosely by DFT, which in a few left the potential's cell as it was.", "In our tests the cohesive energies of 22 transition metals missed by 0.4 eV per atom on average, and a compound carries its elements' errors in proportion.", "The states at the Fermi level are averaged over about 0.1 eV.", "A label such as Ca1 counts that element's sites, in the structure's order.", "The formation energy is relative to bcc Ba, fcc Ca and fcc Rh.", "Our list of phases has no other structure of this formula, so none was compared."], "caution": "Some of these results are doubtful; see the notes after them.", "values": {"formation_energy_eV_per_atom": -0.169, "energy_above_hull_meV_per_atom": 41, "cohesive_energy_eV_per_atom": 2.8, "band_gap_eV": 0.0, "states_at_fermi_level_per_eV_per_atom": 0.69, "unenhanced_sommerfeld_coefficient_mJ_per_K2_per_mol_of_atoms": 1.62, "density_g_per_cm3": 2.81, "volume_Å3_per_atom": 39.51, "magnetic_order": "ferromagnetic", "kind_of_order_is_decided_in_this_method": false, "net_moment_μB_per_formula_unit": 0.75, "dimensions_of_bonding": 3, "is_polar": false, "nearest_neighbours_Å": {"Ca–Rh": 2.75, "Ba–Ca": 4.04}, "neighbours": {"Ba": "10 Ca at 4.04 to 4.26 Å and 2 Ba at 4.09 Å", "Ca1": "1 Rh at 2.75 Å, 9 Ca at 3.80 to 4.25 Å and 3 Ba (1 at 4.04, 1 at 4.13 and 1 at 4.20 Å)", "Ca2": "2 Rh at 2.82 and 2.84 Å (139° apart), 10 Ca at 3.80 to 4.13 Å and 2 Ba at 4.07 and 4.26 Å", "Rh": "6 Ca (2 at 2.75, 2 at 2.82 and 2 at 2.84 Å) [octahedron, angles 86 to 94°]"}, "lowest_mixture_of_other_formulas": [{"formula": "Ca5Rh", "space_group": "Pnma", "share_of_atoms": 0.75, "formation_energy_eV_per_atom": -0.215, "structure_is_from": "the Materials Project"}, {"formula": "Ba6Rh", "space_group": "Pnma", "share_of_atoms": 0.194, "formation_energy_eV_per_atom": -0.163, "structure_is_from": "Alexandria"}, {"formula": "Ca3Rh", "space_group": "Pnma", "share_of_atoms": 0.056, "formation_energy_eV_per_atom": -0.305, "structure_is_by_analogy": true}], "energy_above_that_mixture_meV_per_atom": 41}, "structure": {"cell": {"a": 17.738, "b": 6.984, "c": 7.951, "beta": 105.73}, "sites": [["Ba", "4e", 0, 0.0689, 0.25], ["Ca", "8f", 0.1063, 0.4233, 0.9534], ["Ca", "8f", 0.2094, 0.0776, 0.6675], ["Rh", "4c", 0.25, 0.25, 0]], "relaxed_in": "r²SCAN", "before_relaxation": {"source": "a calculated one from the Alexandria database", "space_group": "C2/c", "cell": {"a": 17.659, "b": 6.954, "c": 7.922, "beta": 105.79}, "sites": [["Ba", "4e", 0, 0.074, 0.25], ["Ca", "8f", 0.1042, 0.4204, 0.9507], ["Ca", "8f", 0.2078, 0.0836, 0.6624], ["Rh", "4c", 0.25, 0.25, 0]]}}, "notes_on_the_results": {"notes": ["The magnetic order is undecided, since the lowest states are too close to rank with confidence. DFT often gives a metal weak moments that the real one lacks, so this one's may not be real."]}, "run_times": {"relaxation_and_ground_state": ["The learned potential PET-MAD, first guess at the structure, which DFT may not use (12 atoms): 13 s on 4 vCPUs (AMD EPYC).", "r²SCAN single point, 2 runs (12 atoms): 17 s (75 k-points, light settings) and 78 s (30 k-points, spin-polarised) on 4 vCPUs (AMD EPYC).", "r²SCAN single point, 12 runs (spin-polarised, light settings): from 28 s (12 atoms, 75 k-points) to 3.0 min (48 atoms, 24 k-points) on 16 vCPUs (AMD EPYC), summing to 16 min.", "r²SCAN relaxation, 5 runs (spin-polarised): from 1.7 min (12 atoms, 256 k-points, 2 steps) to 5.3 min (24 atoms, 128 k-points, 2 steps) on 16 vCPUs (AMD EPYC), summing to 16 min.", "r²SCAN single point with band energies (12 atoms, 256 k-points, bands at 139 k-points, spin-polarised): 2.5 min on 16 vCPUs (AMD EPYC).", "Together these used 9.2 vCPU-hours."]}}